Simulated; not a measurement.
{"material": "amorphous Zn₀.₉Hf₀.₁O₀.₈N₀.₂ on Ge", "family": "amorphous insulators on silicon, germanium and other cubic channels", "design": {"channel": "Ge", "host": "Zn", "guest": "Hf", "share": 0.1, "nitrogen": 0.2}, "what": "one periodic stack of amorphous Zn₀.₉Hf₀.₁O₀.₈N₀.₂ and Ge(001), with two interfaces", "formula": "Hf9Zn76Ge88N20O80", "method": "A stack is periodic, with two abrupt interfaces on Ge(001), and has no native oxide, interlayer, hydrogen or fixed charge. The insulator has just enough extra anions to take the electrons of the faces' cut bonds. The insulator was melted and quenched between the faces by the learned potential PET-MAD, with every mass set to 25 u, under restraints that keep the channel whole, its back bonds free of anions, the anions apart and the film unpolarised. Then r²SCAN relaxed it for up to about eight steps at one k-point, with the channel's inner planes held, and lined up the two sides by the potentials at their atoms. The insulator's edges are medians over 6 cells of the glass alone, which PET-MAD quenched and r²SCAN relaxed. They are from PBE0 with 1/ε∞ of exact exchange, in one snapshot of PET-MAD's zero-point and 300 K vibrations. The channel's edges are HSE06's at r²SCAN's lattice, with the valence edge raised as spin–orbit coupling raises r²SCAN's. The code is our DFT code, but for the channel's lattice and spin–orbit shift and the glass's ε∞, which are VASP's.", "check_against_measurements": {"summary": "This method failed its check, against internal photoemission from one group on 12 channels and photoemission from seven groups on silicon. Between channels, a change in the insulator's conduction edge over the channel's valence edge was 0.68 eV off (root mean square), where 0.5 was allowed and predicting no change gives 0.70. A change of insulator was 0.69 eV off for electrons, against 0.64, and 0.87 for holes, against 0.92. Without silica, both were about twice as far off as predicting no change. Against internal photoemission, the conduction edges of insulators other than silica lay 0.5 eV too low on silicon, on average, and 0.5 eV too high on germanium. Barriers for holes were 0.7 eV too high on average, and Al₂O₃'s and HfO₂'s on silicon 0.9 to 2.3 eV too high. Nine of the alloy channels weren't compared, SiGe among them. The channel's gap, which the barrier for electrons subtracts, is unchecked, as are the density, the permittivity and the bonds.", "properties": {}}, "caveats": ["The potential feels no long-range field, and it sets where the ions near the interface end up, and so the interface's dipole. Melting eight pairs again in r²SCAN moved their mean barriers by up to 0.7 eV, and the standard errors leave that out.", "A stack has a gap if r²SCAN gives it over 0.3 eV at its one k-point. The others are averaged in, and the mean is unsound if they are the majority.", "By our own rule, a cell is partly crystallised if its cations' strongest Bragg peak is over half a perfect crystal's. Glassy ones have 0.15 to 0.4 of it, and some lie between.", "The hybrid's gaps of these glasses can miss those of real films by about 2 eV either way. Silica's is 9.9 eV against a measured 8.9 (Afanas'ev and Stesmans, 2000)."], "this_stack": {"electron_barrier_ev": 0.099, "hole_barrier_ev": 1.811, "r2scan_gap_at_one_k_point_ev": 0.599}, "mean_of_all_stacks": {"electron_barrier_ev": 0.204, "hole_barrier_ev": 1.706, "percent_with_a_gap": 60.0}, "partly_crystallised": false, "strongest_bragg_peak_of_the_cations": 0.133, "mean_atom_of_the_channel_faces": {"bonds_to_insulator_anions": 2.0, "bonds_to_insulator_cations": 0.062, "bonds_along_the_face": 0.0, "share_with_under_four_bonds": 0.0}, "largest_force_left_ev_angstrom": 0.044, "quench_ps": 15.3, "structure_from_learned_potential": {"lattice_angstrom": [[11.361, 0.0, 0.0], [0.0, 11.361, 0.0], [0.0, 0.0, 35.812]], "sites_fractional": [["Ge", 0.9578, 0.9589, 0.4041], ["Ge", 0.2754, 0.2669, 0.3927], ["Ge", 0.0118, 0.4888, 0.4021], ["Ge", 0.22, 0.7218, 0.4017], ["Ge", 0.5144, 0.0204, 0.3971], ["Ge", 0.7188, 0.2255, 0.4001], ["Ge", 0.5548, 0.5457, 0.4038], ["Ge", 0.7577, 0.7519, 0.393], ["Ge", 0.1244, 0.3704, 0.3568], ["Ge", 0.3789, 0.1219, 0.3547], ["Ge", 0.1138, 0.8687, 0.3618], ["Ge", 0.3835, 0.626, 0.3632], ["Ge", 0.6285, 0.3819, 0.3606], ["Ge", 0.8692, 0.1165, 0.3621], ["Ge", 0.6246, 0.8776, 0.357], ["Ge", 0.8818, 0.6147, 0.3587], ["Ge", 0.9949, 0.2438, 0.3198], ["Ge", 0.2442, 0.9947, 0.3196], ["Ge", 0.0002, 0.7462, 0.3184], ["Ge", 0.2542, 0.5025, 0.3197], ["Ge", 0.5026, 0.2557, 0.3182], ["Ge", 0.7495, 0.0016, 0.3179], ["Ge", 0.4965, 0.7512, 0.3191], ["Ge", 0.7521, 0.4981, 0.3184], ["Ge", 0.125, 0.125, 0.2776], ["Ge", 0.375, 0.375, 0.2776], ["Ge", 0.125, 0.625, 0.2776], ["Ge", 0.375, 0.875, 0.2776], ["Ge", 0.625, 0.125, 0.2776], ["Ge", 0.875, 0.375, 0.2776], ["Ge", 0.625, 0.625, 0.2776], ["Ge", 0.875, 0.875, 0.2776], ["Ge", 0.0, 0.0, 0.2379], ["Ge", 0.25, 0.25, 0.2379], ["Ge", 0.0, 0.5, 0.2379], ["Ge", 0.25, 0.75, 0.2379], ["Ge", 0.5, 0.0, 0.2379], ["Ge", 0.75, 0.25, 0.2379], ["Ge", 0.5, 0.5, 0.2379], ["Ge", 0.75, 0.75, 0.2379], ["Ge", 0.125, 0.375, 0.1983], ["Ge", 0.375, 0.125, 0.1983], ["Ge", 0.125, 0.875, 0.1983], ["Ge", 0.375, 0.625, 0.1983], ["Ge", 0.625, 0.375, 0.1983], ["Ge", 0.875, 0.125, 0.1983], ["Ge", 0.625, 0.875, 0.1983], ["Ge", 0.875, 0.625, 0.1983], ["Ge", 0.0, 0.25, 0.1586], ["Ge", 0.25, 0.0, 0.1586], ["Ge", 0.0, 0.75, 0.1586], ["Ge", 0.25, 0.5, 0.1586], ["Ge", 0.5, 0.25, 0.1586], ["Ge", 0.75, 0.0, 0.1586], ["Ge", 0.5, 0.75, 0.1586], ["Ge", 0.75, 0.5, 0.1586], ["Ge", 0.125, 0.125, 0.119], ["Ge", 0.375, 0.375, 0.119], ["Ge", 0.125, 0.625, 0.119], ["Ge", 0.375, 0.875, 0.119], ["Ge", 0.625, 0.125, 0.119], ["Ge", 0.875, 0.375, 0.119], ["Ge", 0.625, 0.625, 0.119], ["Ge", 0.875, 0.875, 0.119], ["Ge", 0.0009, 0.0024, 0.0781], ["Ge", 0.2574, 0.2456, 0.079], ["Ge", 0.0049, 0.4968, 0.0777], ["Ge", 0.25, 0.7498, 0.0771], ["Ge", 0.5034, 0.9994, 0.0794], ["Ge", 0.7535, 0.2504, 0.0776], ["Ge", 0.496, 0.5023, 0.0795], ["Ge", 0.7626, 0.7409, 0.0808], ["Ge", 0.1358, 0.3723, 0.0396], ["Ge", 0.3912, 0.1297, 0.0379], ["Ge", 0.1267, 0.8787, 0.0377], ["Ge", 0.3717, 0.6201, 0.0368], ["Ge", 0.6318, 0.3881, 0.0415], ["Ge", 0.8843, 0.1322, 0.0363], ["Ge", 0.6412, 0.8745, 0.0464], ["Ge", 0.8903, 0.6272, 0.0373], ["Ge", 0.0249, 0.2501, 0.9958], ["Ge", 0.238, 0.0284, 0.0022], ["Ge", 0.9998, 0.763, 0.9951], ["Ge", 0.2775, 0.4633, 0.9964], ["Ge", 0.5098, 0.2737, 0.9993], ["Ge", 0.7774, 0.9754, 0.0035], ["Ge", 0.5267, 0.7406, 0.009], ["Ge", 0.7322, 0.5335, 0.0014], ["Hf", 0.9449, 0.4816, 0.63], ["O", 0.2082, 0.3624, 0.7952], ["O", 0.8778, 0.4835, 0.8791], ["Zn", 0.9888, 0.1874, 0.875], ["O", 0.53, 0.7243, 0.6633], ["O", 0.4834, 0.6822, 0.8379], ["Zn", 0.2133, 0.0884, 0.533], ["Zn", 0.7269, 0.3352, 0.6895], ["Zn", 0.1466, 0.0744, 0.9275], ["Zn", 0.6219, 0.4123, 0.928], ["O", 0.7683, 0.2368, 0.59], ["O", 0.7626, 0.7063, 0.6589], ["O", 0.7528, 0.2447, 0.7356], ["O", 0.2454, 0.7626, 0.4486], ["Zn", 0.4244, 0.4382, 0.5948], ["N", 0.5118, 0.7971, 0.4996], ["N", 0.8292, 0.6821, 0.7507], ["O", 0.7568, 0.6939, 0.8337], ["Zn", 0.9991, 0.0395, 0.4945], ["O", 0.2107, 0.026, 0.7335], ["N", 0.3131, 0.7245, 0.9061], ["O", 0.4496, 0.3282, 0.765], ["Zn", 0.5721, 0.0987, 0.6758], ["Hf", 0.4539, 0.1754, 0.5441], ["Hf", 0.1691, 0.3156, 0.5943], ["N", 0.6658, 0.6554, 0.4226], ["O", 0.9167, 0.114, 0.6727], ["O", 0.5375, 0.5066, 0.6316], ["Zn", 0.0319, 0.6282, 0.7631], ["N", 0.1504, 0.1947, 0.8905], ["Zn", 0.1713, 0.1897, 0.7279], ["O", 0.7441, 0.4046, 0.5162], ["O", 0.0446, 0.8032, 0.766], ["Zn", 0.4674, 0.033, 0.8452], ["Zn", 0.7092, 0.0495, 0.8077], ["Zn", 0.2509, 0.9951, 0.7863], ["O", 0.0043, 0.3201, 0.9516], ["Zn", 0.0005, 0.7762, 0.6305], ["Zn", 0.0176, 0.5656, 0.854], ["Zn", 0.7097, 0.08, 0.7392], ["Zn", 0.6576, 0.9063, 0.8715], ["Zn", 0.2375, 0.4431, 0.6641], ["O", 0.1603, 0.491, 0.878], ["Zn", 0.0367, 0.5461, 0.552], ["O", 0.2645, 0.3161, 0.7081], ["Zn", 0.8339, 0.9928, 0.6474], ["Zn", 0.1621, 0.3476, 0.9133], ["Zn", 0.3049, 0.5555, 0.5309], ["Zn", 0.302, 0.7964, 0.856], ["Zn", 0.5804, 0.426, 0.5264], ["O", 0.0935, 0.3811, 0.6408], ["Zn", 0.328, 0.0936, 0.4562], ["Zn", 0.9092, 0.1959, 0.7175], ["O", 0.3997, 0.3735, 0.9835], ["O", 0.8986, 0.088, 0.5358], ["O", 0.7519, 0.2851, 0.4459], ["Zn", 0.0349, 0.3502, 0.7937], ["O", 0.5908, 0.7641, 0.5872], ["O", 0.9783, 0.5141, 0.8017], ["O", 0.0402, 0.6343, 0.6038], ["O", 0.2142, 0.4707, 0.9515], ["O", 0.1682, 0.5589, 0.7366], ["N", 0.6842, 0.4522, 0.8139], ["Zn", 0.6565, 0.8558, 0.9434], ["Zn", 0.4816, 0.1522, 0.7703], ["Zn", 0.3589, 0.9867, 0.7061], ["Zn", 0.8069, 0.568, 0.7929], ["O", 0.9697, 0.5567, 0.6783], ["O", 0.1094, 0.9506, 0.5351], ["O", 0.4216, 0.9677, 0.4351], ["O", 0.7832, 0.5327, 0.6012], ["O", 0.5004, 0.0488, 0.5816], ["Zn", 0.578, 0.3017, 0.8455], ["O", 0.8503, 0.8508, 0.4203], ["N", 0.5417, 0.7333, 0.7586], ["Zn", 0.8131, 0.4008, 0.5651], ["N", 0.2567, 0.2381, 0.4437], ["Hf", 0.385, 0.8763, 0.9253], ["Zn", 0.5326, 0.4429, 0.683], ["Zn", 0.8077, 0.3543, 0.8423], ["N", 0.2595, 0.6132, 0.6546], ["Zn", 0.3511, 0.2747, 0.8124], ["O", 0.8524, 0.1302, 0.9011], ["O", 0.9323, 0.9141, 0.6124], ["O", 0.5834, 0.0676, 0.8856], ["Zn", 0.2264, 0.1032, 0.8519], ["Zn", 0.3549, 0.1017, 0.6119], ["Zn", 0.4752, 0.7198, 0.5479], ["N", 0.8312, 0.0063, 0.7731], ["O", 0.6168, 0.1035, 0.5157], ["O", 0.3767, 0.3864, 0.4023], ["Zn", 0.6632, 0.6306, 0.7377], ["O", 0.0572, 0.699, 0.954], ["O", 0.475, 0.5414, 0.5472], ["O", 0.7638, 0.4553, 0.96], ["Zn", 0.9118, 0.2146, 0.6283], ["O", 0.293, 0.714, 0.558], ["O", 0.3369, 0.9634, 0.8784], ["Zn", 0.1601, 0.7914, 0.5325], ["Zn", 0.6146, 0.7573, 0.8096], ["O", 0.48, 0.8362, 0.9735], ["O", 0.5868, 0.2585, 0.9556], ["N", 0.2899, 0.1868, 0.5705], ["Zn", 0.5989, 0.7098, 0.4659], ["N", 0.7166, 0.0114, 0.9586], ["Zn", 0.6403, 0.3584, 0.7663], ["O", 0.0939, 0.1914, 0.5061], ["Zn", 0.8762, 0.7701, 0.8623], ["O", 0.2422, 0.47, 0.5745], ["Zn", 0.0013, 0.0103, 0.576], ["Zn", 0.8959, 0.4245, 0.9281], ["Zn", 0.1034, 0.2922, 0.463], ["Zn", 0.6251, 0.2778, 0.6165], ["Zn", 0.9687, 0.0966, 0.7924], ["O", 0.8749, 0.8576, 0.9856], ["O", 0.6881, 0.3061, 0.8878], ["Zn", 0.8782, 0.9762, 0.9272], ["O", 0.426, 0.3825, 0.848], ["N", 0.9911, 0.3966, 0.5704], ["Zn", 0.7451, 0.1374, 0.5479], ["O", 0.3513, 0.5492, 0.7949], ["Hf", 0.303, 0.4442, 0.7507], ["O", 0.3825, 0.0831, 0.6626], ["Zn", 0.1099, 0.5655, 0.4712], ["O", 0.6354, 0.6505, 0.9851], ["O", 0.0415, 0.9471, 0.9308], ["Zn", 0.4768, 0.6619, 0.8924], ["O", 0.1169, 0.6051, 0.4166], ["Zn", 0.3896, 0.7146, 0.7858], ["Zn", 0.394, 0.2563, 0.6734], ["O", 0.5054, 0.5122, 0.4506], ["O", 0.0334, 0.7851, 0.6847], ["Zn", 0.133, 0.8647, 0.7217], ["O", 0.4816, 0.2952, 0.4954], ["N", 0.5705, 0.2719, 0.6674], ["Zn", 0.8444, 0.3992, 0.4729], ["N", 0.9991, 0.4299, 0.4518], ["N", 0.0399, 0.7401, 0.8596], ["Zn", 0.5452, 0.8884, 0.7457], ["Zn", 0.6565, 0.8318, 0.6733], ["Zn", 0.5374, 0.9598, 0.5043], ["Zn", 0.8663, 0.8433, 0.7638], ["O", 0.7897, 0.8539, 0.8996], ["O", 0.1002, 0.0171, 0.8184], ["O", 0.2608, 0.4826, 0.4847], ["O", 0.0275, 0.2217, 0.7543], ["O", 0.6164, 0.189, 0.8071], ["Hf", 0.651, 0.6349, 0.6212], ["O", 0.0203, 0.0181, 0.4441], ["O", 0.3747, 0.0541, 0.5066], ["O", 0.3077, 0.8219, 0.7112], ["Hf", 0.3792, 0.3882, 0.4587], ["N", 0.5351, 0.0438, 0.7307], ["Zn", 0.0651, 0.8005, 0.9088], ["O", 0.1354, 0.1396, 0.9835], ["Zn", 0.2062, 0.6046, 0.9194], ["O", 0.3228, 0.3359, 0.6297], ["O", 0.2825, 0.9878, 0.9566], ["N", 0.6663, 0.9799, 0.6507], ["O", 0.4115, 0.5258, 0.7129], ["O", 0.0455, 0.1723, 0.5955], ["Hf", 0.6865, 0.1506, 0.9188], ["O", 0.532, 0.3135, 0.5711], ["O", 0.9332, 0.2495, 0.8275], ["Zn", 0.0894, 0.8395, 0.8174], ["Zn", 0.7176, 0.5586, 0.8657], ["Zn", 0.5137, 0.5165, 0.8217], ["Zn", 0.2693, 0.4748, 0.8378], ["O", 0.5965, 0.9282, 0.8227], ["Zn", 0.6173, 0.2021, 0.4699], ["Zn", 0.1212, 0.6305, 0.687], ["O", 0.593, 0.5485, 0.9007], ["O", 0.5445, 0.8259, 0.9043], ["N", 0.6047, 0.1292, 0.4205], ["Zn", 0.3858, 0.8204, 0.4646], ["O", 0.8484, 0.3537, 0.6537], ["N", 0.3563, 0.1065, 0.8116], ["Zn", 0.5914, 0.9265, 0.6046], ["Zn", 0.9846, 0.2436, 0.5445], ["O", 0.657, 0.4699, 0.7207], ["Zn", 0.2225, 0.6314, 0.6026], ["Hf", 0.3835, 0.6815, 0.6882], ["O", 0.0819, 0.6521, 0.5157], ["Zn", 0.8802, 0.6829, 0.6991], ["O", 0.2743, 0.8267, 0.8053]]}, "structure_after_r2scan": {"lattice_angstrom": [[11.361, 0.0, 0.0], [0.0, 11.361, 0.0], [0.0, 0.0, 35.812]], "sites_fractional": [["Ge", 0.9581, 0.9586, 0.4011], ["Ge", 0.2718, 0.2698, 0.3894], ["Ge", 0.0071, 0.491, 0.3991], ["Ge", 0.2188, 0.7206, 0.3999], ["Ge", 0.507, 0.0198, 0.3937], ["Ge", 0.7143, 0.2239, 0.3982], ["Ge", 0.5509, 0.548, 0.4022], ["Ge", 0.7531, 0.7524, 0.3916], ["Ge", 0.1203, 0.3713, 0.3549], ["Ge", 0.3751, 0.1239, 0.3524], ["Ge", 0.1135, 0.8669, 0.3605], ["Ge", 0.3815, 0.6246, 0.3628], ["Ge", 0.6274, 0.3837, 0.3607], ["Ge", 0.866, 0.116, 0.3613], ["Ge", 0.6209, 0.8767, 0.3559], ["Ge", 0.8766, 0.6155, 0.3575], ["Ge", 0.9926, 0.2423, 0.3185], ["Ge", 0.2425, 0.9939, 0.3181], ["Ge", 0.9987, 0.7451, 0.3174], ["Ge", 0.2534, 0.5026, 0.3188], ["Ge", 0.5032, 0.2572, 0.3174], ["Ge", 0.7476, 0.0003, 0.317], ["Ge", 0.4945, 0.7494, 0.318], ["Ge", 0.7499, 0.4969, 0.3172], ["Ge", 0.125, 0.125, 0.2776], ["Ge", 0.375, 0.375, 0.2776], ["Ge", 0.125, 0.625, 0.2776], ["Ge", 0.375, 0.875, 0.2776], ["Ge", 0.625, 0.125, 0.2776], ["Ge", 0.875, 0.375, 0.2776], ["Ge", 0.625, 0.625, 0.2776], ["Ge", 0.875, 0.875, 0.2776], ["Ge", 0.0, 0.0, 0.2379], ["Ge", 0.25, 0.25, 0.2379], ["Ge", 0.0, 0.5, 0.2379], ["Ge", 0.25, 0.75, 0.2379], ["Ge", 0.5, 0.0, 0.2379], ["Ge", 0.75, 0.25, 0.2379], ["Ge", 0.5, 0.5, 0.2379], ["Ge", 0.75, 0.75, 0.2379], ["Ge", 0.125, 0.375, 0.1983], ["Ge", 0.375, 0.125, 0.1983], ["Ge", 0.125, 0.875, 0.1983], ["Ge", 0.375, 0.625, 0.1983], ["Ge", 0.625, 0.375, 0.1983], ["Ge", 0.875, 0.125, 0.1983], ["Ge", 0.625, 0.875, 0.1983], ["Ge", 0.875, 0.625, 0.1983], ["Ge", 0.0, 0.25, 0.1586], ["Ge", 0.25, 0.0, 0.1586], ["Ge", 0.0, 0.75, 0.1586], ["Ge", 0.25, 0.5, 0.1586], ["Ge", 0.5, 0.25, 0.1586], ["Ge", 0.75, 0.0, 0.1586], ["Ge", 0.5, 0.75, 0.1586], ["Ge", 0.75, 0.5, 0.1586], ["Ge", 0.125, 0.125, 0.119], ["Ge", 0.375, 0.375, 0.119], ["Ge", 0.125, 0.625, 0.119], ["Ge", 0.375, 0.875, 0.119], ["Ge", 0.625, 0.125, 0.119], ["Ge", 0.875, 0.375, 0.119], ["Ge", 0.625, 0.625, 0.119], ["Ge", 0.875, 0.875, 0.119], ["Ge", 0.9994, 0.0027, 0.078], ["Ge", 0.2562, 0.2459, 0.0786], ["Ge", 0.0031, 0.4978, 0.0778], ["Ge", 0.2488, 0.7497, 0.0772], ["Ge", 0.502, 1.0, 0.0793], ["Ge", 0.7518, 0.2512, 0.0777], ["Ge", 0.4944, 0.5019, 0.0793], ["Ge", 0.7598, 0.7427, 0.0805], ["Ge", 0.1311, 0.3706, 0.0391], ["Ge", 0.3874, 0.1278, 0.0365], ["Ge", 0.1229, 0.8768, 0.0372], ["Ge", 0.3678, 0.6182, 0.0359], ["Ge", 0.6279, 0.3864, 0.0406], ["Ge", 0.8775, 0.1288, 0.0356], ["Ge", 0.6362, 0.8732, 0.045], ["Ge", 0.885, 0.6261, 0.0366], ["Ge", 0.0196, 0.2467, 0.9957], ["Ge", 0.2319, 0.0269, 0.0015], ["Ge", 0.9922, 0.7634, 0.9947], ["Ge", 0.271, 0.4601, 0.9951], ["Ge", 0.5029, 0.2746, 0.9984], ["Ge", 0.7697, 0.9738, 0.0019], ["Ge", 0.5212, 0.739, 0.0079], ["Ge", 0.7264, 0.5326, 1.0], ["Hf", 0.9309, 0.4786, 0.6281], ["O", 0.1928, 0.3557, 0.7926], ["O", 0.8649, 0.4756, 0.8776], ["Zn", 0.9782, 0.1818, 0.8737], ["O", 0.5144, 0.7163, 0.6619], ["O", 0.4648, 0.6789, 0.8367], ["Zn", 0.2006, 0.0855, 0.5295], ["Zn", 0.7131, 0.3288, 0.688], ["Zn", 0.1386, 0.0736, 0.927], ["Zn", 0.6115, 0.4079, 0.9273], ["O", 0.7547, 0.2343, 0.5876], ["O", 0.7499, 0.7032, 0.6569], ["O", 0.737, 0.2369, 0.7334], ["O", 0.2424, 0.7614, 0.4466], ["Zn", 0.4111, 0.4327, 0.5926], ["N", 0.498, 0.7939, 0.4993], ["N", 0.8034, 0.6802, 0.7487], ["O", 0.7397, 0.6887, 0.8322], ["Zn", 0.9877, 0.0389, 0.4912], ["O", 0.196, 0.0224, 0.7313], ["N", 0.2998, 0.7203, 0.9045], ["O", 0.435, 0.3202, 0.7623], ["Zn", 0.5586, 0.095, 0.6735], ["Hf", 0.4401, 0.1738, 0.54], ["Hf", 0.1546, 0.3119, 0.5917], ["N", 0.6602, 0.6579, 0.4217], ["O", 0.898, 0.1098, 0.67], ["O", 0.5285, 0.4978, 0.6289], ["Zn", 0.0326, 0.6228, 0.7637], ["N", 0.1409, 0.1915, 0.8886], ["Zn", 0.1572, 0.1869, 0.7272], ["O", 0.7321, 0.4033, 0.5133], ["O", 0.0291, 0.7957, 0.7645], ["Zn", 0.455, 0.0269, 0.8431], ["Zn", 0.6977, 0.0468, 0.8073], ["Zn", 0.2352, 0.9877, 0.7844], ["O", 0.993, 0.3126, 0.9513], ["Zn", 0.9784, 0.7715, 0.6294], ["Zn", 0.0035, 0.5587, 0.8527], ["Zn", 0.692, 0.073, 0.7381], ["Zn", 0.6443, 0.9001, 0.8696], ["Zn", 0.2196, 0.4378, 0.6626], ["O", 0.1474, 0.486, 0.8765], ["Zn", 0.0249, 0.5446, 0.5506], ["O", 0.2506, 0.3101, 0.7053], ["Zn", 0.817, 0.9876, 0.6444], ["Zn", 0.1539, 0.3432, 0.9119], ["Zn", 0.2886, 0.5515, 0.5287], ["Zn", 0.2967, 0.7887, 0.8537], ["Zn", 0.5691, 0.421, 0.5243], ["O", 0.0771, 0.3749, 0.6385], ["Zn", 0.3179, 0.0941, 0.4523], ["Zn", 0.8935, 0.1849, 0.7162], ["O", 0.3935, 0.3726, 0.9812], ["O", 0.8854, 0.086, 0.532], ["O", 0.7463, 0.2778, 0.4445], ["Zn", 0.0195, 0.3437, 0.7922], ["O", 0.5776, 0.7556, 0.5851], ["O", 0.9651, 0.5099, 0.7991], ["O", 0.0255, 0.6312, 0.6021], ["O", 0.2038, 0.4656, 0.9503], ["O", 0.1614, 0.5572, 0.7341], ["N", 0.6697, 0.4474, 0.812], ["Zn", 0.6435, 0.8529, 0.9422], ["Zn", 0.4665, 0.1449, 0.7684], ["Zn", 0.3424, 0.9837, 0.7028], ["Zn", 0.7931, 0.5655, 0.7909], ["O", 0.9556, 0.5539, 0.6762], ["O", 0.0958, 0.9479, 0.5323], ["O", 0.4064, 0.9677, 0.4293], ["O", 0.7719, 0.5315, 0.5985], ["O", 0.482, 0.0269, 0.573], ["Zn", 0.5628, 0.2966, 0.8436], ["O", 0.85, 0.8513, 0.4167], ["N", 0.5196, 0.7278, 0.756], ["Zn", 0.8006, 0.3985, 0.5625], ["N", 0.249, 0.2407, 0.4401], ["Hf", 0.3726, 0.8714, 0.9238], ["Zn", 0.518, 0.4359, 0.681], ["Zn", 0.7929, 0.3471, 0.8412], ["N", 0.2465, 0.6078, 0.653], ["Zn", 0.3333, 0.2662, 0.8109], ["O", 0.8387, 0.1249, 0.8977], ["O", 0.9155, 0.9097, 0.609], ["O", 0.5725, 0.0625, 0.8832], ["Zn", 0.2146, 0.0936, 0.8507], ["Zn", 0.3393, 0.0904, 0.6074], ["Zn", 0.4607, 0.7098, 0.5463], ["N", 0.8169, 0.0017, 0.7712], ["O", 0.604, 0.1007, 0.5137], ["O", 0.3724, 0.3889, 0.3993], ["Zn", 0.6415, 0.6236, 0.736], ["O", 0.0485, 0.6998, 0.9534], ["O", 0.459, 0.5321, 0.545], ["O", 0.7547, 0.4566, 0.9577], ["Zn", 0.899, 0.2125, 0.6264], ["O", 0.2793, 0.709, 0.5563], ["O", 0.3265, 0.9573, 0.8763], ["Zn", 0.1478, 0.7895, 0.531], ["Zn", 0.5968, 0.7509, 0.8076], ["O", 0.4731, 0.8318, 0.9715], ["O", 0.5796, 0.2553, 0.9547], ["N", 0.2772, 0.1831, 0.5675], ["Zn", 0.5868, 0.7096, 0.465], ["N", 0.7079, 0.0083, 0.9567], ["Zn", 0.6258, 0.3517, 0.7649], ["O", 0.0817, 0.1913, 0.5028], ["Zn", 0.8607, 0.7632, 0.8612], ["O", 0.2225, 0.4671, 0.5715], ["Zn", 0.9872, 0.0071, 0.5732], ["Zn", 0.8865, 0.4166, 0.9267], ["Zn", 0.0967, 0.2947, 0.4603], ["Zn", 0.614, 0.2795, 0.6148], ["Zn", 0.9542, 0.0916, 0.7913], ["O", 0.8712, 0.8604, 0.9837], ["O", 0.6739, 0.3015, 0.8856], ["Zn", 0.8669, 0.9717, 0.9255], ["O", 0.4101, 0.3755, 0.8456], ["N", 0.9778, 0.393, 0.5675], ["Zn", 0.7326, 0.1358, 0.5456], ["O", 0.339, 0.5411, 0.7931], ["Hf", 0.2928, 0.4352, 0.7487], ["O", 0.3681, 0.075, 0.658], ["Zn", 0.0996, 0.5669, 0.4686], ["O", 0.6305, 0.6498, 0.9836], ["O", 0.0308, 0.9474, 0.925], ["Zn", 0.4646, 0.6567, 0.892], ["O", 0.1128, 0.6058, 0.4136], ["Zn", 0.3704, 0.7075, 0.7838], ["Zn", 0.3783, 0.2497, 0.6694], ["O", 0.4979, 0.5129, 0.4484], ["O", 0.0164, 0.7829, 0.6831], ["Zn", 0.1172, 0.8608, 0.7204], ["O", 0.469, 0.2922, 0.4927], ["N", 0.5553, 0.2667, 0.6651], ["Zn", 0.8348, 0.3982, 0.4701], ["N", 0.9896, 0.4312, 0.4481], ["N", 0.0247, 0.732, 0.8578], ["Zn", 0.5262, 0.8834, 0.7436], ["Zn", 0.6401, 0.8267, 0.6715], ["Zn", 0.5192, 0.9518, 0.5138], ["Zn", 0.8482, 0.8371, 0.7631], ["O", 0.7758, 0.849, 0.8981], ["O", 0.0864, 0.0111, 0.8166], ["O", 0.2505, 0.4813, 0.4815], ["O", 0.0119, 0.216, 0.7524], ["O", 0.6022, 0.1849, 0.8047], ["Hf", 0.6388, 0.6297, 0.6194], ["O", 0.0204, 0.016, 0.4414], ["O", 0.3587, 0.0514, 0.5026], ["O", 0.2911, 0.8193, 0.7082], ["Hf", 0.3711, 0.3894, 0.456], ["N", 0.5184, 0.0383, 0.7277], ["Zn", 0.0546, 0.7953, 0.9068], ["O", 0.1287, 0.1362, 0.9823], ["Zn", 0.1936, 0.6003, 0.9185], ["O", 0.3073, 0.3352, 0.6269], ["O", 0.2724, 0.983, 0.9557], ["N", 0.6488, 0.9747, 0.6478], ["O", 0.4, 0.5191, 0.7114], ["O", 0.0309, 0.1683, 0.5927], ["Hf", 0.675, 0.1462, 0.9165], ["O", 0.5187, 0.3057, 0.5689], ["O", 0.9194, 0.2437, 0.8259], ["Zn", 0.0738, 0.8338, 0.8166], ["Zn", 0.704, 0.5516, 0.8639], ["Zn", 0.4992, 0.5123, 0.8205], ["Zn", 0.2554, 0.4687, 0.8362], ["O", 0.5847, 0.9225, 0.8204], ["Zn", 0.6085, 0.1913, 0.4672], ["Zn", 0.1065, 0.6297, 0.685], ["O", 0.577, 0.5389, 0.8981], ["O", 0.5317, 0.8214, 0.9024], ["N", 0.5961, 0.1303, 0.4167], ["Zn", 0.3789, 0.8313, 0.463], ["O", 0.8303, 0.3519, 0.6507], ["N", 0.3429, 0.0984, 0.809], ["Zn", 0.5751, 0.9193, 0.6024], ["Zn", 0.9709, 0.24, 0.5417], ["O", 0.6428, 0.4628, 0.7189], ["Zn", 0.2088, 0.6277, 0.6011], ["Hf", 0.3687, 0.6759, 0.6876], ["O", 0.0713, 0.6498, 0.5136], ["Zn", 0.8653, 0.6769, 0.6989], ["O", 0.2568, 0.8198, 0.8034]]}, "definitions": "The barrier for holes is the channel's valence edge less the insulator's, and that for electrons is the insulator's conduction edge less the channel's. By our own rule, the glass's valence edge passes over one filled level for every 20 anions, which in oxides usually puts it 0.2 to 0.7 eV under the highest, and with nitrogen can put it further. Its conduction edge passes over up to as many empty levels that are spread over fewer than ten atoms.", "run_times": ["r²SCAN and HSE06 on the channel's crystal in our DFT code (8 atoms): 44 s on 16 vCPUs (Intel Xeon).", "melt, quench and vibrations of the glass with PET-MAD, 6 runs (140 atoms): 2,527 to 3,465 s each on 4 vCPUs (AMD EPYC).", "r²SCAN relaxation of the glass in our DFT code, 6 runs (140 atoms): 494 to 1,724 s each on 16 vCPUs (AMD EPYC, Intel Xeon).", "levels of the glass in our DFT code, once with HSE06 and twice with dielectric-dependent PBE0, 6 runs (140 atoms): 813 to 2,065 s each on 16 vCPUs (AMD EPYC, Intel Xeon).", "melt and quench of the insulator on the channel with PET-MAD, 10 runs (273 atoms): 650 to 1,771 s each on 16 vCPUs (AMD EPYC, Intel Xeon).", "r²SCAN relaxation of the stack in our DFT code, 10 runs (273 atoms): 376 to 1,138 s each on 16 vCPUs (Intel Xeon)."]}